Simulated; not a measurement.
{"formula": "FeCo2", "space_group": "C2/m", "property": "magnetocrystalline anisotropy and orbital moments", "method": {"name": "r²SCAN with spin–orbit coupling, in the projected form, by second variation, summed by tetrahedra, without the spins' canting", "program": "dft", "known_error": "On 20 ferromagnetic metals in our tests, given their measured structures and orders, it had the measured easy direction for 16 and the anisotropy constant within a factor of two for 10, but another order can reverse its sign. r²SCAN has no unique form for spins that can tilt. On 60 random magnets with small cells, in the DFT code but with smearing, older PAW data and coarser k-meshes, the spin–orbit part in its multicollinear form, which we trust less, differed from the projected form's by a median of 21%, and had the other sign for 6."}, "notes": ["Spin–orbit coupling is added to the collinear state by second variation. In r²SCAN the spin moments within atomic spheres are Fe 2.95, Co1 2.05, Co2 2.00 μB. The magnetic atoms are taken to be those of Fe, Co1 and Co2.", "The anisotropy field is 2K/M, the magnetic hardness is √(K/μ₀M²), and the bound on the energy product is for a coercivity as large as that field.", "The anisotropy is for 0 K, and includes the dipolar energy. We haven't tested the orbital moments against measurements.", "An element's sites are numbered as they come in the structure.", "The remaining notes are on the crystal's structure and ground state.", "r²SCAN puts the magnetic metals Cr, Fe and Co too low in energy beside many of their compounds, so one that has been made can seem unstable, most of all where that element is among its competing phases.", "r²SCAN can give a metal moments that are too large, or that the real one lacks, and can choose the wrong order."], "caution": "The crystal's structure or ground state is in some doubt; see the notes after the results.", "values": {"anisotropy_constant_MJ_per_m3": 0.18, "anisotropy_energy_meV_per_magnetic_atom": 0.012, "easy_axis": "b", "hard_axis": "[0.18 0 1]", "direction_is_clear_of_the_k_point_error": true, "anisotropy_field_T": 0.19, "magnetic_hardness_parameter": 0.2, "bound_on_the_energy_product_kJ_per_m3": 322, "spin_magnetisation_T": 2.29, "orbital_moments_μB": {"spins along b": {"Fe": 0.052, "Co1": 0.076, "Co2": 0.07}, "spins along [1 0 0.07]": {"Fe": 0.051, "Co1": 0.075, "Co2": 0.069}}}, "structure": {"cell": {"a": 8.948, "b": 2.814, "c": 5.656, "beta": 108.7}, "sites": [["Fe", "4i", 0.1644, 0, 0.0857], ["Co", "4i", 0.1685, 0, 0.5846], ["Co", "4i", 0.5018, 0, 0.7496]], "relaxed_in": "r²SCAN", "starting_structure": "a calculated one from the Alexandria database"}, "ground_state": {"method": "r²SCAN", "program": "dft", "energy_above_hull_meV_per_atom": 38, "magnetic_order": "ferromagnetic"}, "notes_on_the_results": {"notes": ["The easiest direction is b. Spins along [1 0 0.07] cost 0.0123 meV per magnetic atom more, and along [0.18 0 1], the hardest, 0.0424. The barrier between the first two is K = 0.176 MJ/m³, to within about 0.026 from the k-points and how they are summed.", "In meV per magnetic atom, the energy along [1 0 0.07] less that along b is made of +0.0125 from spin–orbit coupling in second variation with smearing, −0.0006 from removing the smearing and +0.0004 from the dipolar fields between the atoms (without a sample's shape). Half the change in each element's spin–orbit energy is Fe +0.0063, Co +0.0063. That splits what two elements cause together equally between them, and would add up to the first part if second order were exact.", "Orbital moments are means over a site's atoms, projected on orthogonalised (Löwdin) atomic orbitals, in second variation, and positive where parallel to the atom's spin.", "The dipolar part is summed over the spin density of the run without spin–orbit coupling. It leaves out each atom's field on itself, taking an atom to be all the points that lie nearest to it.", "In its projected form, r²SCAN sees the spin density only along the direction that is being tested, so a tilt of the spins away from that direction has no exchange field. Symmetry lets the spins cant when they lie along some of these directions. The projected form leaves out the energy of that canting, which can exceed the whole anisotropy, and reverse its sign.", "The finest k-mesh has 4,800 points. The directions' energies are summed on it by tetrahedra, which have no smearing but converge more slowly with the k-mesh. The density, the spin and orbital moments and the elements' shares have a Gaussian smearing of 0.1 eV. The PAW data and the cutoff, of 561 eV, are the defaults of the DFT code.", "The remaining notes are on the crystal's structure and ground state.", "Another structure of this formula, one from Alexandria in space group P4/mmm, lies 27 meV per atom below the crystal."]}, "run_times": {"this_property": ["r²SCAN single point (6 atoms, 600 k-points, spin-polarised): 33 s on 4 vCPUs (Intel Xeon).", "NumPy and SciPy, dipolar sum over the spin density: 3 s on 4 vCPUs (Intel Xeon).", "r²SCAN single point with force-theorem magnetic anisotropy, continued from the converged state (6 atoms, 600 k-points, 4,800-point k-mesh for the non-self-consistent bands, spin-polarised): 6.2 min on 4 vCPUs (Intel Xeon).", "Together these used 27 vCPU-minutes."]}}